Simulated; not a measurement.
{"formula": "Zr2TaMo", "space_group": "P4mm", "property": "orbital make-up of the electronic states", "method": {"name": "r²SCAN, with Löwdin's projections of the states", "program": "our DFT code", "known_error": "In our tests on 61 crystals, our DFT code and VASP agreed within 0.05 eV on a centre and 1 point on a share nine times in ten, but another choice of orbitals often changes a share by 10 to 60% of itself, and typically moves a centre by 0.1 eV, or by 0.3 for an early metal's d and 0.7 for a metal's p."}, "notes": ["Our DFT code projects the states on free atoms' orbitals, made orthogonal by Löwdin's method, and our own script averages over energy, so counts and shares are approximate.", "A shell's centre is the mean energy of the middle 80% of its filled states, over all its element's atoms, and its marks are the means around their 10% and 90% points. Its count includes its share of the bonds, so a formally empty shell has one too.", "Energies are from the Fermi level, and states are counted down to −17 eV. A shell may have gaps between its marks, so its centre is a mean and needn't be a level. Weight in a distant band can pull a mark far out, and the centre too.", "Densities of states are of both spins, and are converged to about 5%, except beside narrow peaks and in dips. Those at the Fermi level are averaged over about 0.1 eV, so beside a steep edge they take in its tail.", "The rest of the states lies in shells that aren't named, such as most elements' outer s, or in no orbital, as between the atoms. Most metals' empty p shells aren't projected on, so their neighbours' counts and shares take in part of that weight.", "These states are calculated without spin–orbit coupling, which would split Ta 5d."], "values": {"filled_shells": {"Zr 4d": {"electrons_per_atom": 3.1, "centre_eV": -1.47, "lower_mark_eV": -3.2, "upper_mark_eV": -0.3}, "Ta 5d": {"electrons_per_atom": 3.9, "centre_eV": -1.9, "lower_mark_eV": -3.5, "upper_mark_eV": -0.5}, "Mo 4d": {"electrons_per_atom": 5.4, "centre_eV": -1.9, "lower_mark_eV": -3.5, "upper_mark_eV": -0.5}}, "states_at_the_fermi_level_per_eV_per_atom": 1.2, "mean_states_per_eV_per_atom_in_ranges_from_the_fermi_level": {"−1.5 to 0 eV": 1.27, "−0.3 to 0 eV": 1.24, "0 to 0.3 eV": 1.17, "0 to 1.5 eV": 0.8}, "shares_at_the_fermi_level_percent": {"Zr 4d": 47, "Mo 4d": 24, "Ta 5d": 15, "the rest": 13}, "states_at_the_fermi_level_per_eV_per_atom_of_its_element": {"Zr 4d": 1.13, "Ta 5d": 0.74, "Mo 4d": 1.17}}, "structure": {"cell": {"a": 3.297, "c": 7.27}, "sites": [["Zr", "1a", 0, 0, 0], ["Zr", "1b", 0.5, 0.5, 0.2973], ["Ta", "1a", 0, 0, 0.5659], ["Mo", "1b", 0.5, 0.5, 0.7623]], "relaxed_in": "r²SCAN", "starting_structure": "a calculated one from the Alexandria database"}, "ground_state": {"method": "r²SCAN", "program": "our DFT code", "energy_above_hull_meV_per_atom": 108, "magnetic_order": "none"}, "notes_on_the_results": {"notes": ["Within 1.5 eV of the Fermi level the density of states, per eV and atom and averaged over about 0.1 eV, is highest (1.65) at the lower end of that range. Within 1.5 eV of the Fermi level it is lowest (0.54) at +1.15 eV."]}, "run_times": {"this_property": ["Our DFT code, r²SCAN single point with density of states (4 atoms, 605 k-points, 3,600-point k-mesh for the density of states): 76 s on 4 vCPUs (Intel Xeon)."]}}